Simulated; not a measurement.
{"property": "capture of carriers at a defect's level", "host": "rhombohedral LaAlO₃", "formula": "LaAlO3", "space_group": "R-3c", "defect": "vanadium (V, which isn't a vacancy) on a site of Al", "symbol": "V_Al", "level": "(+2/+1)", "series": ["Capture at the levels of V_Al in rhombohedral LaAlO₃", "Capture at the (+2/+1) level of V_Al in rhombohedral LaAlO₃, alone and with a neighbouring defect", "Capture at the (+2/+1) level of defects on a site of Al in rhombohedral LaAlO₃", "Capture at the (+2/+1) level of V on a cation's site, in several hosts"], "method": "Every value is calculated by DFT, and not measured, in our plane-wave PAW DFT code. Each is under its method's name: the screened hybrid HSE06; DD-r²SCAN, which is r²SCAN with a share of 1/ε∞ = 0.226 of unscreened exact exchange; the middle-range hybrid HISS; or plain r²SCAN, whose gap is too narrow. The cell has 160 sites, on r²SCAN's lattice, with one mean-value k-point and smooth cutoffs centred on 510 eV (HSE06 and HISS) and 540 eV (DD-r²SCAN and r²SCAN). Each charge's start came from a search of many sites, shapes and spins in r²SCAN and HSE06. HSE06 relaxed those starts. To find two states that a downhill path joins, one charge's structure is then given the other charge and relaxed. Each method relaxed both states at those spins, and followed each along the line through the minima, with closed shells kept unpolarised. Lower electronic states were searched for at both minima's structures, and not at the other points. The points take a looser SCF tolerance than the default, which moved a test's energy by under 0.2 meV. Where the carrier leaves its orbital on the defect, the difference of the two curves is extended as a straight line. Levels have Kumagai and Oba's correction (Phys. Rev. B 89, 195205), and count from that method's own band edges. The ions beyond the cell are added, as a second vibration that a point charge displaces, to the relaxation energies, Huang–Rhys factors, light, barriers and cross-sections. Cross-sections follow Alkauskas, Yan and Van de Walle (Phys. Rev. B 90, 075202), on each method's anharmonic curves. All take HSE06's electron–phonon coupling with the bands within 26 meV of the edge, uncorrected for the cell's charge, and a point charge's Sommerfeld factor at HSE06's harmonic mean mass. That analysis is by our own code. There is no spin–orbit coupling, dispersion term, vibrational entropy or narrowing of the gap by vibrations.", "lab_check": {"result": "This kind missed most of the marks that were set before it was compared with measurements. Only its levels passed. The figures are HSE06's, mostly for Si, Ge and GaN, and no gate oxide or silicon nitride was checked.", "levels": "Passed in HSE06 and DD-r²SCAN, and missed in the other two. 55 of 57 were found, and missed by 0.13 eV on average (10% of the gap), and by up to 0.67. DD-r²SCAN's missed by 0.13, HISS's by 0.18 and r²SCAN's by 0.28. Differences within a host missed by 0.14 eV, which is 90% of their mean size, though those over 0.2 eV had the right sign in 93% of pairs. The only three in oxides (Ga₂O₃ and ZnO) were all about 0.4 eV too shallow (34 to 71% of their depth). HSE06's gaps of GaN and AlN are 8% too narrow, and the other hybrids' 5 to 16% too wide. Oxides' gaps may be further off.", "relaxation_energies": "Missed. 20 were too large by 0.17 eV on average (53% of the measured mean), as an offset and not a factor, and the other hybrids' were larger still. In GaN about 0.07 eV of that comes from how the measured ones are defined. Changes within a host were good to 28%, and those over 0.1 eV had the right sign in 96% of pairs. Ten phonon energies were 37% too low, largely as they leave out the ions beyond the cell.", "light": "Missed. All 16 energies were too low, by 0.45 eV on average (17%; DD-r²SCAN's missed by 12% and HISS's by 11%) and by up to 1.3 in ZnO, though changes over 0.2 eV within a host all had the right sign. Ten widths in GaN were within 11% on average, but their order was unreliable.", "cross_sections": "Missed badly. 30 of 44 got a value. The 16 that release under three times their relaxation energy were off by a median factor of 10, and by up to 10⁵. The other 14 were off by a median factor of about 6,000, and by up to 10¹⁰ or more, nearly all too low, as were all 7 at attractive centres.", "barriers": "Missed. The cross-sections' own had a value for only 11, which missed by 0.02 eV on average, or as much as their size. Of the 16 classical barriers on the curves, 8 were under 0.1 eV, and the rest were 0.12 to 2.3 eV. So a high barrier or a small cross-section here doesn't show that the real capture is slow."}, "known_error": "A random sample, of 69 levels of 25 defects, was repeated in HSE06 in a cell about twice as large, at one k-point. In gaps over 2 eV the levels moved by 0.3% of the gap on average, the relaxation energies by 1.5% of their mean and the barriers by 5% of theirs. In narrower gaps those were 1.3%, 7% and 27%, the last mostly in a few cases. Cross-sections typically moved under twofold, but at worst by over 10⁵ (in Ge). By the later, fuller set of those repeats, about one in nine distances between the minima, and one in seven Huang–Rhys factors, moved by 10% or more. Searching 26 crossings in all coordinates changed their barriers by about 20% of their mean, and lowered 5 by over 0.1 eV. In a small cell, VASP's HSE06 repeated 172 sums of the two relaxation energies to 0.3% of their mean in the wider gaps, and to 0.5% in the narrower. In one more it ended in another electronic state, and was 55% higher. A barrier that rests on an extended curve is rough. Searching 47 defects again, with three times the random moves, found a state that was over 0.1 eV lower at 5 of their 154 stable charges (3%), all in oxides.", "definitions": "Q is the mass-weighted distance along the straight line from the higher charge's minimum (x = 0) to the lower's (x = 1). A charge's relaxation energy is its energy at the other's structure above its own minimum. Its phonon energy is from the cell's curvature along Q about that minimum, and its Huang–Rhys factor counts the phonons in its relaxation. A barrier on the curves is the least classical energy at which the two states meet, with the carrier at its band's edge. Tunnelling or a crossing off the line can make a real activation energy far lower, and a repulsive centre's field adds to it. Marcus's is (released − λ)²/4λ, for the mean relaxation energy λ, where the two are within twofold. A capture is inverted if it releases more than the final charge's relaxation energy. Light's energies are vertical ones, between the level and that band's edge. They're given where they lie in the gap and both charges keep the carrier on the defect, and don't show that it glows. A width is at half height, for a Gaussian. It takes one vibration along the line for all those in the cell, and so is narrower than they would give wherever soft and stiff ones both take part. A cross-section is for direct capture by many phonons alone, into one final structure, and is the coefficient over √(3kT/m), with the density-of-states mass. It leaves out capture through excited or hydrogen-like states, other vibrations, Auger capture and light, so a real one can be far larger. The carrier is taken to be in its band, though many oxides trap holes by themselves. A host's atom between the sites, with an empty site beside it, has sometimes just swung aside by about 1 Å, with its bonds whole. A small v is a vacancy.", "notes_with_values_in_HSE06_unless_they_name_another_method": ["Some of these results are doubtful; see the notes after them."], "band_gap_eV": {"HSE06": 5.47, "DD-r²SCAN": 6.24, "HISS": 6.16, "r²SCAN": 4.39}, "level_above_valence_band_eV": {"HSE06": 1.58, "DD-r²SCAN": 1.83, "HISS": 1.57, "r²SCAN": 1.39}, "distance_between_the_minima_u½Å": {"HSE06": 1.61, "DD-r²SCAN": 1.6, "HISS": 1.64, "r²SCAN": 1.67}, "longest_move_of_an_atom_Å": {"HSE06": 0.09, "DD-r²SCAN": 0.09, "HISS": 0.09, "r²SCAN": 0.08}, "part_of_each_relaxation_energy_from_ions_beyond_the_cell_eV": 0.33, "states": [{"charge": 2, "net_spin_μB": 0, "structure_in_HSE06": "One V lies on a 6-fold site of Al, with 6 O at 1.86 Å.", "relaxation_energy_eV": {"HSE06": 0.92, "DD-r²SCAN": 0.95, "HISS": 1.0, "r²SCAN": 0.82}, "phonon_energy_meV": {"HSE06": 44, "DD-r²SCAN": 46, "HISS": 46, "r²SCAN": 39}, "Huang_Rhys_factor": {"HSE06": 18.0, "DD-r²SCAN": 18.0, "HISS": 19.0, "r²SCAN": 17.0}}, {"charge": 1, "net_spin_μB": 1, "structure_in_HSE06": "One V lies on a 6-fold site of Al, with 6 O at 1.86 to 1.93 Å.", "relaxation_energy_eV": {"HSE06": 0.95, "DD-r²SCAN": 0.98, "HISS": 1.04, "r²SCAN": 0.83}, "phonon_energy_meV": {"HSE06": 45, "DD-r²SCAN": 46, "HISS": 47, "r²SCAN": 40}, "Huang_Rhys_factor": {"HSE06": 18.0, "DD-r²SCAN": 18.0, "HISS": 19.0, "r²SCAN": 17.0}}], "electron_capture": {"reaction": "V_Al(+2) + e⁻ → V_Al(+1)", "centre": "attractive", "energy_released_eV": {"HSE06": 3.88, "DD-r²SCAN": 4.42, "HISS": 4.59, "r²SCAN": 3.0}, "barrier_rests_on_an_extended_curve_in": "HSE06, DD-r²SCAN, HISS and r²SCAN", "barrier_on_the_curves_eV": {"DD-r²SCAN": "over 2.5", "HISS": "over 2.5"}, "Marcus's_barrier_eV": {"HSE06": 2.33, "DD-r²SCAN": "over 2.5", "HISS": "over 2.5", "r²SCAN": 1.43}, "emitted_light_eV": {"HSE06": 2.94, "DD-r²SCAN": 3.44, "HISS": 3.55, "r²SCAN": 2.16}, "its_width_at_0_K_eV": {"DD-r²SCAN": 0.55, "r²SCAN": 0.49}, "absorbed_light_that_frees_the_carrier_eV": {"HSE06": 4.8, "DD-r²SCAN": 5.37, "HISS": 5.6, "r²SCAN": 3.81}, "doubts_on_the_cross_section": "In HSE06 the capture releases over three times its relaxation energy, where one vibration gives far too little, and other routes usually take over. An attractive centre often captures much faster through its hydrogen-like states.", "direct_multiphonon_cross_section_at_300_K_cm²": {"HSE06": "under 1e-24", "DD-r²SCAN": "under 1e-24", "HISS": "under 1e-24", "r²SCAN": "under 1e-24"}, "in_HSE06": {"coupling_eV_per_u½Å": 0.004, "coupling_taken_at": "V_Al(+1)", "Sommerfeld_factor_at_300_K": 9.0}}, "hole_capture": {"reaction": "V_Al(+1) + h⁺ → V_Al(+2)", "centre": "repulsive", "energy_released_eV": {"HSE06": 1.58, "DD-r²SCAN": 1.83, "HISS": 1.57, "r²SCAN": 1.39}, "barrier_on_the_curves_eV": {"HISS": 0.08}, "Marcus's_barrier_eV": {"HSE06": 0.11, "DD-r²SCAN": 0.19, "HISS": 0.07, "r²SCAN": 0.1}, "emitted_light_eV": {"HSE06": 0.67, "DD-r²SCAN": 0.88, "HISS": 0.56, "r²SCAN": 0.58}, "its_width_at_0_K_eV": {"HSE06": 0.53, "DD-r²SCAN": 0.54}, "absorbed_light_that_frees_the_carrier_eV": {"HSE06": 2.53, "DD-r²SCAN": 2.81, "HISS": 2.61, "r²SCAN": 2.23}, "doubts_on_the_cross_section": "With the coupling at V_Al(+2) instead, HSE06 gives 1e-18 cm², though that coupling may be another orbital's.", "direct_multiphonon_cross_section_at_300_K_cm²": {"HSE06": 1.1e-20, "DD-r²SCAN": 2.3e-21, "HISS": 2.1e-20, "r²SCAN": 1.7e-20}, "its_range_among_the_hybrids_in_decades": 1.0, "in_HSE06": {"coupling_eV_per_u½Å": 0.003, "coupling_taken_at": "V_Al(+1)", "Sommerfeld_factor_at_300_K": 0.03, "coefficient_at_300_K_cm³_per_s": 7.7e-14, "cross_section_cm²": {"150 K": 2.2e-21, "450 K": 3e-20}, "its_activation_energy_near_300_K_eV": 0.06}}, "agreement_between_methods": {"the_level_lies": {"in the gap's lower half": "HSE06, DD-r²SCAN, HISS and r²SCAN"}, "the_lower_barrier_on_the_curves_is": {"the hole's": "HSE06, DD-r²SCAN, HISS and r²SCAN"}, "the_electron's_capture_is": {"inverted": "HSE06, DD-r²SCAN, HISS and r²SCAN"}, "the_hole's_capture_is": {"inverted": "HSE06, DD-r²SCAN, HISS and r²SCAN"}, "range_of_λ_among_the_hybrids_as_percent_of_its_mean": 9}, "atoms_in_HSE06": {"orbital_that_takes_the_carrier": "By Löwdin's projections at x = 0.5 and one k-point, which can make like atoms differ, it has 73% on V1 (mostly d), and 0% on the half of the atoms that is furthest from the defect.", "bonds_and_near_distances_that_change_most_Å_from_+2_to_+1": ["Al3–O3 1.995 → 1.913", "Al1–O1 1.995 → 1.913", "Al2–O5 1.994 → 1.913", "Al4–O6 1.994 → 1.913", "O1–V1 1.855 → 1.932", "O3–V1 1.856 → 1.932"], "columns": "atom | place at x = 0, in Å from the defect's middle | move to x = 1, in Å | moments at x = 0 and 1, in μB | Bader charges likewise", "nearest_atoms": ["V1 | 0.00 0.00 0.00 | 0.00 0.00 0.00 | 0.00 0.89 | 2.45 2.26", "O1 | 0.20 1.50 1.07 | 0.03 0.04 0.07 | 0.00 0.03 | -1.35 -1.45", "O2 | -1.40 -0.58 1.06 | 0.00 -0.02 0.01 | 0.00 -0.02 | -1.35 -1.41", "O3 | 1.21 -0.93 1.06 | 0.06 -0.06 0.01 | 0.00 0.03 | -1.35 -1.45", "O4 | 1.40 0.58 -1.06 | 0.00 0.02 -0.01 | 0.00 -0.02 | -1.35 -1.41", "O5 | -1.21 0.93 -1.06 | -0.06 0.06 -0.01 | 0.00 0.03 | -1.35 -1.45", "O6 | -0.20 -1.50 -1.07 | -0.03 -0.04 -0.07 | 0.00 0.03 | -1.35 -1.45", "Al1 | 0.00 3.13 2.21 | 0.01 -0.01 -0.01 | 0.00 0.00 | 2.59 2.59", "Al2 | -2.71 1.56 -2.21 | 0.01 0.00 0.01 | 0.00 0.00 | 2.59 2.59", "Al3 | 2.71 -1.56 2.21 | -0.01 0.00 -0.01 | 0.00 0.00 | 2.59 2.59", "Al4 | 0.00 -3.13 -2.21 | -0.01 0.01 0.01 | 0.00 0.00 | 2.59 2.59"]}, "curves_in_HSE06": {"columns": "x | Q in u½Å | the cell's energy in eV above its own minimum, of V_Al(+2) | of V_Al(+1). Brackets mark a point that the curve leaves out, as one charge's electrons are changing their state there or before it, and a dash one that wasn't obtained.", "points": ["-2.00 | -3.22 | 2.613 | –", "-1.48 | -2.40 | 1.409 | –", "-0.99 | -1.59 | 0.608 | –", "-0.48 | -0.78 | 0.144 | (1.311)", "0.00 | 0.00 | 0.000 | (0.619)", "0.25 | 0.40 | 0.038 | 0.351", "0.50 | 0.81 | 0.150 | 0.156", "0.75 | 1.21 | 0.334 | 0.039", "1.00 | 1.61 | 0.590 | 0.000", "1.98 | 3.20 | 2.273 | 0.600", "2.50 | 4.04 | 3.582 | 1.402", "3.05 | 4.91 | 5.241 | 2.603"]}, "host_crystal": {"primitive_cell_Å": ["-2.6844 1.5498 4.3704", "-2.6844 -1.5498 -4.3704", "0.0000 -3.0997 4.3704"], "supercell_matrix": [[-1, 1, -1], [-1, 1, 3], [3, 1, -1]], "nearest_image_Å": 13.1, "means_over_directions_in_r²SCAN": {"optical_permittivity": 4.42, "static_permittivity": 27.1, "mean_longitudinal_optical_phonon_meV": 78}, "masses_of_one_band_and_valley_in_HSE06": {"electron": {"density_of_states": 0.57, "harmonic_mean": 0.56}, "hole": {"density_of_states": 2.6, "harmonic_mean": 1.6}}}, "notes_on_the_results": {"notes_with_values_in_HSE06_unless_they_name_another_method": ["In HSE06 and HISS the carrier changes its orbital on the defect between the minima. The curves keep to one orbital, so barriers beyond that change are less sure."]}, "run_times": ["HSE06 relaxation and search for lower electronic states in our DFT code, 3 runs (160 atoms): 26 to 55 s each on one H100.", "HSE06 in our DFT code: both charges' relaxations, the points of both curves, and the searches for lower electronic states (160 atoms): 360 s on one H100.", "HSE06 relaxation of the perfect supercell, and band edges in the primitive cell, in our DFT code (160 atoms): 13 s on one H100.", "HSE06 electron–phonon couplings with the band edges in our DFT code (160 atoms): 183 s on one H100.", "DD-r²SCAN in our DFT code: both charges' relaxations, the points of both curves, and the searches for lower electronic states (160 atoms): 324 s on one H100.", "DD-r²SCAN relaxation of the perfect supercell, and band edges in the primitive cell, in our DFT code (160 atoms): 14 s on one H100.", "HISS in our DFT code: both charges' relaxations, the points of both curves, and the searches for lower electronic states (160 atoms): 354 s on one H100.", "HISS relaxation of the perfect supercell, and band edges in the primitive cell, in our DFT code (160 atoms): 25 s on one H100.", "r²SCAN in our DFT code: both charges' relaxations, the points of both curves, and the searches for lower electronic states (160 atoms): 1,446 s on 32 vCPUs (AMD EPYC 9755).", "r²SCAN relaxation of the perfect supercell, and band edges in the primitive cell, in our DFT code (160 atoms): 40 s on 32 vCPUs (Intel Xeon)."]}